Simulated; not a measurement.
{"formula": "PbZrO3", "space_group": "Pm-3m", "property": "Seebeck coefficient against doping and temperature", "of": {"carriers": "electrons"}, "method": {"name": "Boltzmann equation at a constant relaxation time, on r²SCAN's bands with spin–orbit coupling", "program": "The DFT code and BoltzTraP2 26.3.1"}, "notes": ["BoltzTraP2 interpolated the bands from 131 k-points that symmetry leaves distinct, and misses further points near the edges by about 1 meV.", "Each mass is that of one parabolic band with as many electrons and the same conductivity or Seebeck coefficient.", "While one sign of carrier conducts, the coefficient depends on how the relaxation time changes with energy, and not on its length. The second set of values has scattering in proportion to the density of states, which in doped crystals missed measurements by more, nearly always falling short, and sometimes had the wrong sign.", "The highest power factor is sought among the dopings of 10¹⁷ to 10²¹ per cm³ that give the coefficient the carriers' own sign, and leave the Fermi level within 0.5 eV of the gap.", "Doping only moves the Fermi level in the static crystal's bands, which is crude at 10²¹ per cm³. Phonon drag and polarons are left out, and whether the crystal can be so doped or so heated isn't calculated.", "The remaining notes are on the crystal's structure and ground state.", "The gap in r²SCAN is typically 20 to 30% too narrow, by our tests.", "With spin–orbit coupling a gap in r²SCAN is usually too narrow, so it needn't be nearer the real one than the gap without."], "caution": "Some of these results are doubtful; see the notes after them.", "structure": {"cell": {"a": 4.16}, "sites": [["Pb", "1a", 0, 0, 0], ["Zr", "1b", 0.5, 0.5, 0.5], ["O", "3c", 0, 0.5, 0.5]], "relaxed_in": "r²SCAN", "starting_structure": "a calculated one from the Materials Project"}, "values": {"net_doping_per_cm3": [1e+18, 1e+19, 1e+20, 1e+21], "seebeck_coefficient_microvolt_per_K": {"300 K": [-447, -254, -94, -25], "600 K": [-541, -344, -162, -50], "900 K": [-598, -401, -212, -79]}, "seebeck_coefficient_with_scattering_by_density_of_states_microvolt_per_K": {"300 K": [-394, -204, -58, -2], "600 K": [-484, -288, -112, -6], "900 K": [-536, -339, -152, -14]}, "conductivity_over_relaxation_time_1e18_per_ohm_m_s": {"300 K": [0.084, 0.83, 7.8, 55], "600 K": [0.078, 0.77, 7.4, 53], "900 K": [0.071, 0.71, 6.8, 50]}, "fermi_level_above_the_conduction_band_bottom_eV": {"300 K": [-0.07, 0.0, 0.1, 0.41], "600 K": [-0.2, -0.07, 0.08, 0.4], "900 K": [-0.35, -0.17, 0.04, 0.37]}, "conductivity_mass_in_electron_masses": {"300 K": [0.34, 0.34, 0.36, 0.52], "600 K": [0.36, 0.36, 0.38, 0.53], "900 K": [0.39, 0.4, 0.41, 0.56]}, "seebeck_mass_in_electron_masses": {"300 K": [0.7, 0.7, 0.72, 0.82], "600 K": [0.72, 0.72, 0.74, 0.85], "900 K": [0.75, 0.75, 0.77, 0.91]}, "highest_power_factor_over_relaxation_time_1e10_W_per_m_K2_s": {"300 K": 7.3, "600 K": 20, "900 K": 35}, "doping_at_that_power_factor_per_cm3": {"300 K": 5e+19, "600 K": 1e+20, "900 K": 3e+20}, "seebeck_coefficient_at_that_power_factor_microvolt_per_K": {"300 K": -134, "600 K": -139, "900 K": -138}, "gap_of_these_bands_eV": 2.48}, "ground_state": {"method": "r²SCAN", "program": "dft", "energy_above_hull_meV_per_atom": 92, "magnetic_order": "none"}, "notes_on_the_results": {"notes": ["The bands have a gap of 2.48 eV, against a gap of 2.85 eV without spin–orbit coupling.", "Within 0.3 eV of their bottom, the conduction bands have minima at X (3 valleys). Valleys with a barrier of under 15 meV between them count as one.", "The remaining notes are on the crystal's structure and ground state.", "Another structure of this formula, a measured one (COD 2003071) in space group Pbam, lies 58 meV per atom below the crystal."], "on_the_method": {"known_error": "In our only tests with gaps over 1 eV in r²SCAN, on three oxides and TiCoSb, whose gaps reach 2.2 eV, it fell short of all 14 measured coefficients, typically by a third."}}, "run_times": {"this_property": ["r²SCAN+SOC single point with band energies, 2 runs (5 atoms, 128 k-points): 8 s (bands at 28 k-points) and 9 s (bands at 30 k-points) on 4 vCPUs (AMD EPYC).", "r²SCAN+SOC single point with band energies (5 atoms, 128 k-points, bands at 113 k-points): 6 s on 16 vCPUs (AMD EPYC).", "BoltzTraP2, band interpolation and Boltzmann transport (5 atoms, 7 bands, 131 irreducible k-points): 6 s on 4 vCPUs (AMD EPYC).", "BoltzTraP2, band interpolation and search for valleys (5 atoms, 7 bands, 131 irreducible k-points): 3 s on 4 vCPUs (AMD EPYC).", "Together these used 3.3 vCPU-minutes."]}}